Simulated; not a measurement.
{"formula": "Pr6Fe13Tl", "space_group": "I4/mcm", "property": "Bader charges", "method": {"name": "r²SCAN, with Bader's analysis of the density", "program": "our DFT code", "known_error": "In our tests on ten compounds of lanthanides with 4f in the core, our DFT code's charge on the lanthanide was 0.03 to 0.08 e higher than VASP's, and no other element's differed by more."}, "notes": ["Sites are numbered by element in the order of the structure's list, and are given only where an element's atoms differ by 0.05 e or more.", "A Bader charge is not an oxidation state: in a salt it's usually smaller, and in an alloy it also counts how the atoms share the space.", "Our own script averages the atoms' charges, and gives any maximum of the density on a bond between two like atoms of a non-metal or metalloid to those atoms.", "Electrons between the atoms, as in an electride, count as an atom's unless the density has a maximum there.", "The values leave out spin–orbit coupling.", "The remaining notes are on the crystal's structure and ground state.", "Pr is calculated as trivalent, with its 4f electrons held in the core, so their moment and levels are left out. Its PAW file is pslibrary's, regenerated with an added f projector that was set by agreement with VASP.", "r²SCAN puts the magnetic metals Cr, Fe and Co too low in energy beside many of their compounds, so one that has been made can seem unstable, most of all where that element is among its competing phases.", "The ground state's values with spin–orbit coupling are our DFT code's without it, plus the changes that VASP finds in r²SCAN, since our DFT code can't add it with our PAW files that hold 4f electrons in the core.", "r²SCAN can give a metal moments that are too large, or that the real one lacks, and can choose the wrong order."], "caution": "The crystal's structure or ground state is in some doubt; see the notes after the results.", "structure": {"cell": {"a": 8.13, "c": 24.016}, "sites": [["Pr", "8f", 0, 0, 0.1061], ["Pr", "16l", 0.1614, 0.6614, 0.1861], ["Fe", "4d", 0, 0.5, 0], ["Fe", "16k", 0.067, 0.2086, 0], ["Fe", "16l", 0.112, 0.612, 0.4096], ["Fe", "16l", 0.1784, 0.6784, 0.0569], ["Tl", "4a", 0, 0, 0.25]], "relaxed_in": "r²SCAN", "starting_structure": "a calculated one from the Materials Project"}, "values": {"mean_charges_e": {"Pr": 1.05, "Fe": -0.33, "Tl": -2.03}, "charges_of_unlike_sites_e": {"Pr1": 1.25, "Pr2": 0.95, "Fe1": -0.16, "Fe2": -0.16, "Fe3": -0.54, "Fe4": -0.32}, "mean_basin_volumes_Å3": {"Pr": 26.0, "Fe": 15.2, "Tl": 42.4}, "electrons_outside_the_atoms_per_formula_unit": 0.02}, "ground_state": {"method": "r²SCAN", "program": "our DFT code", "energy_above_hull_meV_per_atom": 27, "magnetic_order_without_4f_moments": "ferromagnetic", "kind_of_order_is_decided_in_this_method": false}, "notes_on_the_results": {"notes": ["The density has maxima away from the nuclei, whose 0.02 electrons per formula unit belong to no atom.", "The remaining notes are on the crystal's structure and ground state.", "The magnetic order is undecided, since the lowest states are too close to rank with confidence."]}, "run_times": {"this_property": ["Our DFT code, r²SCAN single point with Bader charges (40 atoms, 128 k-points, spin-polarised): 4.7 min on 16 vCPUs (Intel Xeon)."]}}